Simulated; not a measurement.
{"formula": "MnCo5Al4", "space_group": "P4/mmm", "property": "relaxed structure and formation energy", "method": {"name": "r²SCAN", "program": "dft", "known_error": "On magnetic metals in our tests, it missed measured formation enthalpies by 0.08 eV per atom and volumes by 2% on average. Its competing phases and elements may have used one too. Put on one zero, their energies agreed within 0.13 meV per atom in nine of ten, but about one magnetic run in fifty ended in another state."}, "notes": ["A learned potential took the relaxation's first steps, and DFT finished it. No distortion of lower symmetry was looked for, except any that an order of spins or orbitals brings, so the crystal may be unstable against one.", "The hull is built from a list of measured and predicted phases of these elements, in the same method. Most of those were relaxed by a learned potential and then loosely by DFT, which in a few left the potential's cell as it was.", "In our tests the cohesive energies of 22 transition metals missed by 0.4 eV per atom on average, and a compound carries its elements' errors in proportion.", "The states at the Fermi level are averaged over about 0.1 eV.", "A label such as Co1 counts that element's sites, in the structure's order.", "The formation energy is relative to antiferromagnetic δ-Mn (lower in r²SCAN than its usual form), ferromagnetic fcc Co (lower in r²SCAN than its usual form) and fcc Al.", "Our list of phases has no other structure of this formula, so none was compared.", "r²SCAN puts the magnetic metals Cr, Fe and Co too low in energy beside many of their compounds, so one that has been made can seem unstable, most of all where that element is among its competing phases. In our tests, the formation energies of CoSb, Co₂P, Zr₂Co, HfCo₂, FeGe, FeSi and Cr₃Si lay about 0.1 to 0.2 eV per atom above measured ones, but those of Pt's alloys with Cr or Fe (CrPt₃, FePt, FePt₃ and Fe₃Pt) lay about as far below.", "r²SCAN can give a metal moments that are too large, or that the real one lacks, and can choose the wrong order."], "caution": "Some of these results are doubtful; see the notes after them.", "values": {"formation_energy_eV_per_atom": -0.452, "energy_above_hull_meV_per_atom": 16, "cohesive_energy_eV_per_atom": 4.57, "band_gap_eV": 0.0, "states_at_fermi_level_per_eV_per_atom": 0.26, "unenhanced_sommerfeld_coefficient_mJ_per_K2_per_mol_of_atoms": 0.61, "density_g_per_cm3": 6.65, "volume_Å3_per_atom": 11.43, "magnetic_order": "ferrimagnetic", "kind_of_order_is_decided_in_this_method": false, "net_moment_μB_per_formula_unit": 4.79, "dimensions_of_bonding": 3, "is_polar": false, "nearest_neighbours_Å": {"Co–Al": 2.44, "Mn–Co": 2.47}, "neighbours": {"Mn": "8 Co at 2.47 Å, 2 Al at 2.80 Å and 4 Mn at 2.84 Å", "Co1": "8 Al at 2.46 Å and 6 Co (2 at 2.81 and 4 at 2.84 Å)", "Co2": "4 Al at 2.44 Å, 4 Mn at 2.47 Å and 6 Co (1 at 2.83, 4 at 2.84 and 1 at 2.86 Å)", "Co3": "8 Al (4 at 2.45 and 4 at 2.48 Å) and 6 Co (1 at 2.81, 1 at 2.83 and 4 at 2.84 Å)", "Al1": "8 Co (4 at 2.44 and 4 at 2.48 Å), 1 Mn at 2.80 Å and 5 Al (4 at 2.84 and 1 at 2.85 Å)", "Al2": "8 Co (4 at 2.45 and 4 at 2.46 Å) and 6 Al (1 at 2.82, 4 at 2.84 and 1 at 2.85 Å)"}, "lowest_mixture_of_other_formulas": [{"formula": "CoAl", "space_group": "Pm-3m", "share_of_atoms": 0.8, "formation_energy_eV_per_atom": -0.537, "structure_is_from": "the Materials Project"}, {"formula": "MnCo2", "space_group": "Cmmm", "share_of_atoms": 0.1, "formation_energy_eV_per_atom": -0.151, "structure_is_from": "our own calculations"}, {"formula": "Mn2Co", "space_group": "I4/mmm", "share_of_atoms": 0.1, "formation_energy_eV_per_atom": -0.227, "structure_is_from": "our own calculations"}], "energy_above_that_mixture_meV_per_atom": 16}, "structure": {"cell": {"a": 2.844, "c": 14.126}, "sites": [["Mn", "1a", 0, 0, 0], ["Co", "1d", 0.5, 0.5, 0.5], ["Co", "2h", 0.5, 0.5, 0.1012], ["Co", "2h", 0.5, 0.5, 0.3014], ["Al", "2g", 0, 0, 0.1986], ["Al", "2g", 0, 0, 0.4001]], "relaxed_in": "r²SCAN", "before_relaxation": {"source": "a calculated one from the Alexandria database", "space_group": "P4/mmm", "cell": {"a": 2.856, "c": 14.272}, "sites": [["Mn", "1a", 0, 0, 0], ["Co", "1d", 0.5, 0.5, 0.5], ["Co", "2h", 0.5, 0.5, 0.099], ["Co", "2h", 0.5, 0.5, 0.3002], ["Al", "2g", 0, 0, 0.1982], ["Al", "2g", 0, 0, 0.3996]]}}, "notes_on_the_results": {"notes": ["The relaxed crystal is itself among the listed phases, one from Alexandria.", "The magnetic order is undecided, since the lowest states are too close to rank with confidence.", "Its electrons could fill whole bands, but these overlap the next by at least 1.61 eV."]}, "run_times": {"relaxation_and_ground_state": ["The learned potential PET-OMat, first guess at the structure, which DFT may not use (10 atoms): 10 s on 4 vCPUs (AMD EPYC).", "r²SCAN single point, 5 runs (10 atoms, spin-polarised): from 10 s (72 k-points) to 28 s (784 k-points) on 4 vCPUs (AMD EPYC), summing to 81 s.", "r²SCAN single point, 7 runs (spin-polarised): from 11 s (20 atoms, 196 k-points, light settings) to 28 s (20 atoms, 200 k-points, light settings) on 16 vCPUs (AMD EPYC), summing to 2.3 min.", "r²SCAN relaxation, 3 runs (spin-polarised): from 10 s (10 atoms, 324 k-points, 6 steps) to 50 s (40 atoms, 84 k-points, 7 steps) on 16 vCPUs (AMD EPYC), summing to 83 s.", "r²SCAN single point, 2 runs (10 atoms, 392 k-points, spin-polarised, light settings): 2.4 to 5.8 min each on 4 vCPUs (AMD EPYC).", "r²SCAN single point, 8 runs (spin-polarised): from 27 s (20 atoms, 200 k-points, light settings) to 4.2 min (40 atoms, 210 k-points) on 16 vCPUs (AMD EPYC), summing to 10 min.", "r²SCAN relaxation (20 atoms, 243 k-points, spin-polarised, 6 steps): 3.7 min on 16 vCPUs (AMD EPYC).", "r²SCAN single point with band energies (10 atoms, 784 k-points, bands at 198 k-points, spin-polarised): 19 s on 16 vCPUs (AMD EPYC).", "Together these used 5.4 vCPU-hours."]}}